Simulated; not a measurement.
{"formula": "C6H7N3O", "space_group": "C2/c", "property": "effective masses", "method": {"name": "r²SCAN+rVV10 without spin–orbit coupling or phonons, as the bare bands' conductivity masses, averaged over each edge's carriers at 300 K", "program": "The DFT code and BoltzTraP2 26.3.1"}, "notes": ["A carrier's mass is the harmonic mean over directions.", "The distance to the next band is the least at one k-point, among the states within 0.1 eV of the edge.", "Values are capped at 50 mₑ. A heavier mass is only rough, and the interpolation's noise can make it far too light.", "Coordinates of k are in the reciprocal axes of the conventional cell.", "The remaining notes are on the crystal's structure and ground state.", "In a crystal of molecules, the gap in r²SCAN+rVV10 was typically 35 to 45% narrower than by G₀W₀ in our tests."], "structure": {"cell": {"a": 20.957, "b": 4.62, "c": 12.66, "beta": 104.74}, "sites": [["C", "8f", 0.0492, -0.0007, 0.3943], ["C", "8f", 0.0981, 0.1659, 0.8678], ["C", "8f", 0.1231, 0.2305, 0.5328], ["C", "8f", 0.1334, 0.4477, 0.6209], ["C", "8f", 0.1629, 0.1239, 0.9275], ["C", "8f", 0.1756, 0.0749, 0.5119], ["H", "8f", -0.002, 0.0315, 0.8503], ["H", "8f", 0.0381, 0.4048, 0.0759], ["H", "8f", 0.0857, 0.3241, 0.8026], ["H", "8f", 0.0917, 0.234, 0.1861], ["H", "8f", 0.2026, 0.2452, 0.9078], ["H", "8f", 0.2252, 0.1118, 0.5613], ["H", "8f", 0.2375, 0.2158, 0.2821], ["O", "8f", 0.1918, 0.3001, 0.2607], ["N", "8f", 0.0607, 0.1967, 0.4739], ["N", "8f", 0.0806, 0.4062, 0.1358], ["N", "8f", 0.1928, 0.4873, 0.6822]], "relaxed_in": "r²SCAN+rVV10", "starting_structure": "a measured one from the Crystallography Open Database"}, "values": {"electron_mass_mₑ": 3.4, "electron_masses_by_direction_mₑ": {"along b": 1.9, "at 24° from [10−1]": 3.8, "at 5° from [101]": 9.7}, "electron_density_of_states_mass_mₑ": 3.6, "effective_density_of_conduction_states_at_300_K_per_cm3": 1.7e+20, "conduction_bottom_at": "zone-boundary point k = (1, 0, 0)", "distance_to_the_next_conduction_band_eV": 0.0, "hole_mass_mₑ": 6.5, "hole_masses_by_direction_mₑ": {"along b": 2.7, "at 3° from c": 12, "at 3° from the normal to the bc plane": "over 50"}, "hole_density_of_states_mass_mₑ": 7.1, "effective_density_of_valence_states_at_300_K_per_cm3": 4.7e+20, "valence_top_at": "zone-boundary point k = (0.5, 0.5, 0)", "distance_to_the_next_valence_band_eV": 0.0}, "ground_state": {"method": "r²SCAN+rVV10", "program": "dft", "energy_above_hull_meV_per_atom": 268, "magnetic_order": "none"}, "notes_on_the_results": {"notes": ["Holes, whose edge lies at the zone-boundary point k = (0.5, 0.5, 0): 2.70 mₑ along b, 12.0 at 3° from c and 100 at 3° from the normal to the bc plane, with a harmonic mean of 6.47. Their density-of-states mass, with all bands and valleys, is 7.08 mₑ. At the edge's own wavevector, the next band lies 0.08 eV lower. Among the states within 0.1 eV of the edge, that vertical distance falls to zero."], "on_the_method": {"known_error": "We have no test on crystals of molecules or on bands as narrow as its electrons' and holes', whose masses depend strongly on the functional, and whose real carriers often hop as small polarons."}}, "run_times": {"this_property": ["r²SCAN+rVV10 single point with band energies, 6 runs (68 atoms, 25 k-points): from 15 s (bands at 1 k-point) to 83 s (bands at 320 k-points) on 16 vCPUs (Intel Xeon), summing to 4.3 min.", "BoltzTraP2, band interpolation and Boltzmann transport (68 atoms, 8 bands, 259 irreducible k-points): 3 s on 4 vCPUs (Intel Xeon).", "Together these used 69 vCPU-minutes."]}}